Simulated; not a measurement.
{"formula": "Rb2S", "space_group": "Pnma", "property": "lattice thermal conductivity", "of": {"temperature_K": 300}, "method": {"name": "the phonons' Boltzmann equation with three-phonon, four-phonon and isotope scattering, and wave-like tunnelling between branches, on forces from r²SCAN+rVV10", "program": "The DFT code, phono3py 4.13 and FourPhonon 1.3, with our own scripts for the force constants", "known_error": "In our test of r²SCAN near 300 K on 7 crystals with such strongly damped phonons, it was typically a factor of 1.4 from the measured value, and mostly too low."}, "notes": ["The conductivity is a mean over directions, for the perfect lattice as it is at 0 K, whether or not that survives to this temperature.", "The force constants were fitted to the forces in 118 randomly displaced supercells, with Born charges found by perturbation theory with r²SCAN.", "The strongest bonds set the cubic forces' share, which says little of a loosely held atom.", "The carriers' medians are weighted by the heat that each mode carries, and that of the free path needn't be the product of the other two. These medians follow whichever modes still carry the heat, so more scattering can raise them.", "Branches are counted from the lowest at each wavevector.", "The phonons' mesh has 637 wavevectors, and a listed mode's share of the heat is that of all its equivalent wavevectors together. The modes nearest Γ also stand for the longer waves that the mesh misses, so their shares, and those of the lowest frequencies, depend on the mesh. The four-phonon rates are sampled at random, so the lifetime and share of a mode that is scattered mostly that way can be far off.", "Tunnelling between branches is in the conductivity, and is left out of the shares of the heat and of the medians.", "An element's sites are numbered in the order in which the structure lists them.", "Wavevectors q are in the reciprocal axes of the conventional cell.", "The remaining notes are on the crystal's structure and ground state.", "The gap in r²SCAN+rVV10 is typically 20 to 30% too narrow, by our tests."], "caution": "Some of these results are doubtful; see the notes after them.", "values": {"conductivity_W_per_m_K": 0.69, "conductivity_by_axis_W_per_m_K": {"a": 0.61, "b": 0.7, "c": 0.76}, "isotopically_pure_conductivity_W_per_m_K": 0.69, "conductivity_in_100_nm_grains_W_per_m_K": 0.61, "conductivity_by_axis_within_one_100_nm_grain_W_per_m_K": {"a": 0.54, "b": 0.63, "c": 0.66}, "frequency_below_which_heat_is_carried_in_100_nm_grains_cm-1": {"50%": 36, "90%": 97}, "percent_of_heat_by_the_lowest_three_branches_in_100_nm_grains": 51, "lattice_thermal_diffusivity_mm2_per_s": 0.58, "isochoric_heat_capacity_MJ_per_m3_K": 1.19, "heat_carriers": {"median_free_path_nm": 5.9, "median_speed_km_per_s": 1.4, "median_lifetime_ps": 4.2, "percent_of_heat_capacity_that_carries_half_the_heat": 2.1}, "frequency_below_which_heat_is_carried_cm-1": {"50%": 32, "90%": 95}, "percent_of_heat_by_frequency_cm-1": {"0 to 20": 29, "20 to 40": 33, "40 to 60": 12, "60 to 80": 10, "80 to 100": 9, "100 to 120": 1, "120 to 140": 0, "140 to 160": 1, "over 160": 5}, "percent_of_heat_by_branch": {"1": 18, "2": 18, "3": 22, "4": 7, "5": 4, "6": 1, "7 to 36": 31}, "modes_that_carry_the_most_heat": [{"branch": 3, "at": "q = (0, 0, 1/7)", "equivalent_wavevectors": 2, "frequency_cm-1": 16, "speed_km_per_s": 3.2, "lifetime_ps": 33, "percent_of_heat": 3.2}, {"branch": 3, "at": "q = (0, 1/13, 0)", "equivalent_wavevectors": 2, "frequency_cm-1": 15, "speed_km_per_s": 2.9, "lifetime_ps": 28, "percent_of_heat": 2.5}, {"branch": 3, "at": "q = (1/7, 0, 1/7)", "equivalent_wavevectors": 4, "frequency_cm-1": 22, "speed_km_per_s": 3.0, "lifetime_ps": 14, "percent_of_heat": 2.3}, {"branch": 3, "at": "q = (1/7, 1/13, 1/7)", "equivalent_wavevectors": 8, "frequency_cm-1": 27, "speed_km_per_s": 2.8, "lifetime_ps": 7.4, "percent_of_heat": 1.9}, {"branch": 3, "at": "q = (1/7, 0, 0)", "equivalent_wavevectors": 2, "frequency_cm-1": 15, "speed_km_per_s": 2.5, "lifetime_ps": 24, "percent_of_heat": 1.9}, {"branch": 1, "at": "q = (1/7, 0, 1/7)", "equivalent_wavevectors": 4, "frequency_cm-1": 11, "speed_km_per_s": 1.5, "lifetime_ps": 37, "percent_of_heat": 1.6}, {"branch": 1, "at": "q = (0, 1/13, 1/7)", "equivalent_wavevectors": 4, "frequency_cm-1": 11, "speed_km_per_s": 1.6, "lifetime_ps": 35, "percent_of_heat": 1.6}, {"branch": 1, "at": "q = (1/7, 1/13, 0)", "equivalent_wavevectors": 4, "frequency_cm-1": 10, "speed_km_per_s": 1.3, "lifetime_ps": 48, "percent_of_heat": 1.6}], "heat_capacity_weighted_anharmonic_linewidth_percent_of_frequency": 5.5, "cubic_forces_at_classical_thermal_displacements_percent_of_harmonic": 27, "four_phonon_percent_of_heat_carrying_phonons_scattering": 19, "tunnelling_percent_of_conductivity": 21}, "structure": {"cell": {"a": 8.141, "b": 5.066, "c": 9.916}, "sites": [["Rb", "4c", 0.0254, 0.25, 0.1759], ["Rb", "4c", 0.1501, 0.25, 0.5743], ["S", "4c", 0.2473, 0.25, 0.889]], "relaxed_in": "r²SCAN+rVV10", "starting_structure": "a calculated one from the Materials Project"}, "ground_state": {"method": "r²SCAN+rVV10", "program": "dft", "energy_above_hull_meV_per_atom": 0, "magnetic_order": "none"}, "notes_on_the_results": {"notes": ["The conductivity would be 21% higher without four-phonon scattering, and 1% lower in the relaxation-time approximation.", "Our own correction for the longest sound waves, which phono3py's mesh samples poorly, gives 9% of the conductivity.", "The grains' walls are taken to scatter every phonon. The conductivity in grains includes 0.14 W/(m K) of tunnelling, which was calculated again with the walls' scattering added to the modes' widths. The values by axis within one grain include tunnelling.", "Tunnelling isn't calculated again for the mean values without four-phonon scattering and with one isotope of each element, but is held at 0.14 W/(m K).", "By the fitted force constants, the lowest optical mode at Γ is 34 cm⁻¹, moving the atoms mostly along b, with 84% of its kinetic energy on Rb (50% on Rb1 and 34% on Rb2) and 16% on S; and the lowest mode of the waves that double the cell, at q = (0, 0, 1/2), is 21 cm⁻¹, moving the atoms mostly along b, with 85% of its kinetic energy on Rb (46% on Rb1 and 39% on Rb2) and 15% on S. Under 40 cm⁻¹ the fit can be off by tens of cm⁻¹, and can hide a weak instability. A mode can be low because its atoms are heavy, so these shares needn't show which atom is held most loosely.", "At 300 K its phonons are strongly damped. Heat then also shifts their frequencies, which is left out, and can change the value by a third or more.", "A separate calculation of its harmonic spectrum, by frozen waves, found no imaginary mode at its own wavevectors."]}, "run_times": {"this_property": ["Drawing of randomly displaced supercells: 1 s on 4 vCPUs (AMD EPYC).", "r²SCAN+rVV10 single point, 122 runs: from 6 s (36 atoms, 8 k-points) to 59 s (60 atoms, 9 k-points) on 16 vCPUs, summing to 26 min.", "r²SCAN DFPT permittivity and Born charges with their ground state (12 atoms, 54 k-points, further k-points of its own for the field's response): 78 s on 4 vCPUs (AMD EPYC).", "phono3py and FourPhonon, phonon Boltzmann transport with three-phonon scattering and randomly sampled four-phonon processes, after a fit of force constants to given forces (12 atoms, 637 three-phonon q-points): 3.5 min on 16 vCPUs (AMD EPYC).", "Together these used 8.0 vCPU-hours."]}}